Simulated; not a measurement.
{"formula": "Sc3P", "space_group": "Pnma", "property": "optical response and colour of a metal", "method": {"name": "r²SCAN", "program": "dft", "known_error": "In our tests on 21 metals, its reflectance near 633 nm missed the measured one by 4 percentage points in the median, but by 19 to 28 in copper, TiN and AuAl₂, and in an earlier test by 38 in VN."}, "notes": ["The spectrum is that of independent particles, without local fields or spin–orbit coupling. The free electrons' damping isn't calculated, but taken as 0.1 eV. The transitions between bands are smeared by 0.1 eV, and their lifetimes, which would smooth peaks and dips, are left out.", "A reflectance is a flat surface's at normal incidence, and the colour is that of its mirror reflection in daylight. They and ε are means over polarisations. The film is free-standing and has that mean ε, and the sunlight is AM1.5G. The sphere is far smaller than the wavelength, and a value for a range is a mean over photon energy. The dip is the lowest clear local minimum from 390 to 750 nm, and its place is only rough.", "The lowest plasmon is taken as the first energy at which ε₁ rises through zero with an ε₂ under 2, or under 5 if that zero is sharp. The strongest peak of energy loss can lie far higher. Over 8 eV ε₁ often grazes zero, so the plasmon can be many eV wide, and another zero could have counted. Its energy hasn't been tested against measurement."], "structure": {"cell": {"a": 6.788, "b": 8.436, "c": 5.767}, "sites": [["Sc", "4c", 0.0268, 0.25, 0.1419], ["Sc", "8d", 0.1752, 0.0505, 0.6503], ["P", "4c", 0.3734, 0.25, 0.9279]], "relaxed_in": "r²SCAN", "starting_structure": "a calculated one from the Materials Project"}, "values": {"unscreened_plasma_energy_of_free_electrons_eV": 1.19, "least_unscreened_plasma_energy_over_polarisations_eV": 1.03, "polarisation_of_plasmon_and_onset": "along b", "lowest_plasmon_eV": 15.88, "interband_onset_eV": null, "reflectance_percent": {"450 nm": 38, "550 nm": 44, "633 nm": 50, "650 nm": 50}, "permittivity_at_633_nm": {"ε1": -1.2, "ε2": 15}, "dip_in_reflectance": {"wavelength_nm": 400, "reflectance_percent": 30}, "interband_ε2": {"0.5 eV": 44, "0.75 eV": 37, "1 eV": 36, "1.25 eV": 23, "1.5 eV": 23, "2 eV": 14, "3 eV": 6.8, "5 eV": 8.6}, "plasmonic_quality_−ε1/ε2_at_633_nm": 0.08, "colour_CIELAB": {"L*": 73, "a*": 3, "b*": 9, "C*": 9}, "sunlight_absorbed_by_an_opaque_piece_percent": 50, "daylight_through_a_10_nm_film_percent": 38, "width_of_hyperbolic_range_eV": 0.0, "absorption_of_a_small_sphere_in_water_um2_per_um3": {"400 to 700 nm": 23, "700 to 1350 nm": 6.4}, "mean_interband_ε2_from_800_to_2500_nm": 32}, "ground_state": {"method": "r²SCAN", "program": "dft", "energy_above_hull_meV_per_atom": 0, "magnetic_order": "none"}, "notes_on_the_results": {"notes": ["The free electrons' plasma energy is 1.19 eV (1.1 along a, 1.4 along b and 1.0 along c). The plasmon is given for light polarised along b, where the crystal conducts best. That polarisation's ε₁ first rises through zero at 1.25 eV, but with an ε₂ of 18 that is too damped to count as a plasmon. The lowest zero that is sharp, or has little loss, is the plasmon at 15.88 eV.", "Up to 8 eV, the mean ε₂ of the transitions between bands has local peaks of 8.9 at 4.4 eV and 5.7 at 7.3 eV. For light polarised along b, the ε₂ of the transitions between bands is already over 1 at 0.3 eV, the lowest energy that is looked at, so no onset is given. A clear window, in which it stays under 1 just above the plasmon, is looked for only where the plasmon lies under 5 eV.", "At 633 nm, by axis, ε is −4.1 + 16i along a, 2.4 + 12i along b and −1.9 + 16i along c. Depending on the polarisation, it reflects 56% along a, 42% along b and 52% along c, a contrast of 13 points by the unrounded values.", "Between 0.5 and 5 eV, a small sphere of it in water absorbs with its most prominent peak at 2.91 eV, where its cross-section for each volume is 32 μm² per μm³ and ε is −1.1 + 6.0i for the polarisation that absorbs most. By 5 eV that cross-section has risen further, to 51. The sphere's plasmon needs ε₁ near −3.5 and a small ε₂.", "From 1.76 eV to 2.98 eV, ε₁ is negative for one polarisation and positive for another, and that is the widest of several such stretches. But to count as hyperbolic it has to be larger in size than ε₂ in both, and no such range is 0.05 eV wide. Within that stretch it comes nearest at 2.80 eV, where ε is 1.1 + 7.8i along a, 2.9 + 7.8i along b and −2.2 + 7.8i along c."]}, "run_times": {"this_property": ["r²SCAN single point with independent-particle optics (16 atoms, 180 k-points, 155 empty bands): 74 min on 4 vCPUs (AMD EPYC)."]}}